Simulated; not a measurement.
{"formula": "KZn(BH4)3", "space_group": "R3", "property": "spin–orbit splittings at the band edges", "method": {"name": "r²SCAN with spin–orbit coupling", "program": "dft", "known_error": "In our tests on 11 semiconductors with no atom heavier than tellurium, r²SCAN's split-off energies were typically 5% under the measured ones (in Carrier and Wei, arXiv:cond-mat/0403409), while its gaps are usually too narrow, and its spin splittings have had only one test against measurement (Sakano et al., arXiv:1205.3005)."}, "notes": ["The bands, and so the gap, were made self-consistent with spin–orbit coupling, with no atom moved.", "Coordinates of k are in the reciprocal axes of the conventional cell.", "The remaining notes are on the crystal's structure and ground state.", "The gap in r²SCAN is typically 20 to 30% too narrow, by our tests."], "caution": "The crystal's structure or ground state is in some doubt; see the notes after the results.", "structure": {"cell": {"a": 7.549, "c": 11.835}, "sites": [["K", "3a", 0, 0, -0.0112], ["Zn", "3a", 0, 0, 0.4935], ["B", "9b", 0.0306, 0.3882, 0.1545], ["H", "9b", 0.047, 0.2242, 0.576], ["H", "9b", 0.1171, 0.4401, 0.8441], ["H", "9b", 0.1519, 0.4469, 0.0731], ["H", "9b", 0.1882, 0.4432, 0.4609]], "relaxed_in": "r²SCAN", "starting_structure": "a measured one from the Crystallography Open Database"}, "values": {"r²SCAN_gap_without_the_coupling_eV": 6.55, "r²SCAN_gap_with_the_coupling_eV": 6.55, "valence_top_at": "near k = (0, 0.01, 1.44)", "conduction_bottom_at": "near k = (0, 0, 0.62)", "valence_spin_splitting_meV": 3, "valence_spin_splitting_coefficient_α_eV_Å": "under 0.05", "conduction_spin_splitting_meV": 0}, "ground_state": {"method": "r²SCAN", "program": "dft", "energy_above_hull_meV_per_atom": 16, "magnetic_order": "none"}, "notes_on_the_results": {"notes": ["Without the coupling, neither edge is a threefold level that lies clear of the other bands, so no split-off energy is given.", "Spins at the valence edge: the band's two branches lie 2.6 meV apart. The edge lies 0.032 Å⁻¹ from the zone-boundary point k = (0, 0, 1.5), where time reversal makes them meet, and under 1 meV higher than the band there. Near that point they have no splitting that is linear in k, or one with a coefficient under 0.05 eV Å. The fit gives about 0.044, which is too small to be resolved here.", "Spins at the conduction edge: the band's two branches lie within 1 meV of each other. The edge is a valley away from the k-points at which time reversal makes them meet, so it has no linear coefficient.", "The remaining notes are on the crystal's structure and ground state.", "Its volume ends 6% larger and its cell's c ends 8% longer than in the measured structure from which it began, which is beyond the usual error."]}, "run_times": {"this_property": ["r²SCAN+SOC single point with band energies (17 atoms, 50 k-points, with a search for the band edges over many further k-points): 13 s on 16 vCPUs (AMD EPYC)."]}}